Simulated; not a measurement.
{"formula": "Ba3Y4O9", "space_group": "R32", "property": "spontaneous polarisation and its reversal", "method": {"name": "the symmetry of the structure as r²SCAN relaxed it, within 0.03 Å", "program": "dft", "known_error": "A shallow polar well can be lost in this method, as that of SbSI, a real ferroelectric, was in our tests."}, "notes": ["The remaining notes are on the crystal's structure and ground state.", "The gap in r²SCAN is typically 20 to 30% too narrow, by our tests."], "structure": {"cell": {"a": 6.096, "c": 25.438}, "sites": [["Ba", "3a", 0, 0, 0], ["Ba", "6c", 0, 0, 0.4169], ["Y", "6c", 0, 0, 0.1565], ["Y", "6c", 0, 0, 0.2819], ["O", "9d", 0.4357, 0, 0], ["O", "18f", 0.0138, 0.5694, 0.4437]], "relaxed_in": "r²SCAN", "starting_structure": "a calculated one from the Materials Project"}, "values": {"spontaneous_polarisation_μC_per_cm2": 0}, "ground_state": {"method": "r²SCAN", "program": "dft", "energy_above_hull_meV_per_atom": 24, "magnetic_order": "none"}, "notes_on_the_results": {"notes": ["The polar starting structure relaxes into one that isn't polar, and so has nothing to reverse.", "The remaining notes are on the crystal's structure and ground state.", "The crystal's relaxation began in space group R3 with 16 atoms in the primitive cell, and ended within 0.03 Å of the higher symmetry of space group R32."]}}